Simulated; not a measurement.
{"formula": "GdAgGe", "space_group": "P-62m", "property": "sound speeds, the Debye temperature, and rough estimates of the thermal conductivity", "method": {"name": "Christoffel's equation for sound, starting from the crystal as relaxed in PBE+D3", "program": "dft", "run_in": "PBE+D3", "by_quantity": ["Debye temperature, longitudinal speed of sound, transverse speed of sound: PBE+D3, from the elastic constants"], "in_general": "The elastic constants, from strained cells in the ground state's own method, give the speeds and the Debye temperature. Cahill's model gives the conductivity of a glass, and Slack's formula a rough one for the crystal, with no scattering calculated and the anharmonicity guessed from Poisson's ratio. In our test on 51 measured crystals, with r²SCAN's elastic constants, Slack's was typically off by a factor of 2.6, either way. The ground state's own program gives the stresses. Our own scripts fit the elastic constants to them, and apply the published formulas."}, "values": {"longitudinal_sound_speed_of_a_polycrystal_in_km/s": 4.19, "shear_sound_speed_of_a_polycrystal_in_km/s": 2.41, "Debye_mean_of_the_sound_speeds_in_km/s": 2.67, "highest_sound_speed_in_any_direction_in_km/s": 4.38, "lowest_sound_speed_in_any_direction_in_km/s": 2.12, "acoustic_impedance_of_a_polycrystal_in_MRayl": 38.2, "Debye_temperature_from_the_elastic_constants_in_K": 290, "least_lattice_thermal_conductivity_at_300_K_by_Cahill's_model_in_W/(m_K)": 0.63, "lattice_thermal_conductivity_at_300_K_by_Slack's_formula_in_W/(m_K)": null}, "structure": {"cell": {"a": 7.109, "c": 4.214}, "sites": [["Gd", "3f", 0.4168, 0, 0], ["Ag", "3g", 0.7507, 0, 0.5], ["Ge", "1a", 0, 0, 0], ["Ge", "2d", "1/3", "2/3", 0.5]], "relaxed_in": "PBE+D3", "starting_structure": "a measured one from the Crystallography Open Database"}, "notes_on_the_results": {"notes": ["Sound, from the elastic constants by the DFT code's PBE+D3: in a polycrystal 4.19 km/s lengthwise and 2.41 in shear, from a bulk modulus of 89.0 GPa, a shear modulus of 53.2 GPa and a density of 9.12 g/cm³. Its acoustic impedance is 38.2 MRayl.", "The three waves' speeds in km/s are 4.01, 2.74 and 2.31 along a; 4.04, 2.74 and 2.74 along c. Over all directions they range from 2.12 to 4.38.", "Debye temperature: 290 K, from a mean speed of 2.67 km/s, which is over the single crystal's directions and weights the slowest waves most.", "Cahill's model gives 0.63 W/(m K) at 300 K for the conductivity that its lattice would have as a glass, which is roughly the least that it could have.", "In PBE+D3 it is a metal, whose electrons carry and scatter heat, so Slack's estimate is left out."]}, "run_times": {"this_calculation": ["PBE+D3 relaxation in a fixed cell for the elastic constants, 9 runs (18 atoms, 308 k-points, spin-polarised): from 3.4 min (3 steps) to 18 min (5 steps) on 16 vCPUs (AMD EPYC), summing to 75 min."]}}